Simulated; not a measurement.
{"formula": "La5Ru2", "space_group": "C2/c", "property": "plasma frequency and Fermi velocity", "method": {"name": "r²SCAN", "program": "The DFT code and BoltzTraP2 26.3.1", "known_error": "In our tests on 28 metals, its plasma frequencies missed the measured ones by 13% in the median and were mostly too high, most of all in the magnets Fe and FeSn, at 1.7 and 2.6 times the measured."}, "notes": ["BoltzTraP2 interpolated the bands from 2905 irreducible k-points. The sums over the Fermi surface are at 300 K, without spin–orbit coupling. The plasma frequency is Drude's, unscreened. All electrons are taken to have one mean free path λ, which isn't calculated. Correlations that make electrons heavier are left out."], "values": {"plasma_frequency_eV": 1.95, "rms_fermi_velocity_1e5_m_per_s": 2.15, "resistivity_times_mean_free_path_1e-16_ohm_m2": 30.2, "lowest_plasma_frequency_eV": 1.77, "highest_plasma_frequency_eV": 2.22, "resistivity_times_mean_free_path_along_best_axis_1e-16_ohm_m2": 25.1, "resistivity_times_mean_free_path_along_worst_axis_1e-16_ohm_m2": 34.4}, "structure": {"cell": {"a": 16.896, "b": 6.849, "c": 7.305, "beta": 93.37}, "sites": [["La", "4e", 0, 0.073, 0.25], ["La", "8f", 0.0929, 0.3856, 0.8955], ["La", "8f", 0.2145, 0.0709, 0.3309], ["Ru", "8f", 0.1103, 0.2241, 0.5855]], "relaxed_in": "r²SCAN", "starting_structure": "a calculated one from the Materials Project"}, "ground_state": {"method": "r²SCAN", "program": "dft", "energy_above_hull_meV_per_atom": 6, "magnetic_order": "none"}, "notes_on_the_results": {"notes": ["The plasma frequency is 2.22 eV along b, 1.83 at 18° from the normal to the ab plane and 1.77 at 18° from a, with a root mean square of 1.95.", "The resistivity times λ is 25.1 × 10⁻¹⁶ Ω m² along b, 32.8 at 42° from the normal to the ab plane and 34.4 at 42° from a, with a harmonic mean of 30.2."]}, "run_times": {"this_property": ["r²SCAN single point with band energies, 11 runs (14 atoms, 120 k-points): from 16 s (bands at 57 k-points) to 1.8 min (bands at 968 k-points) on 16 vCPUs (AMD EPYC), summing to 11 min.", "BoltzTraP2, band interpolation and Boltzmann transport, 5 runs (14 atoms): from 3 s (9 bands, 57 irreducible k-points) to 52 s (10 bands, 2,905 irreducible k-points) on 4 vCPUs (AMD EPYC), summing to 69 s.", "Together these used 2.9 vCPU-hours."]}}